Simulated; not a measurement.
{"formula": "Ga2AsP", "space_group": "P-4m2", "property": "point defect", "of": {"defect": "P vacancy"}, "method": {"name": "HSE06 supercell at one k-point, with the atoms held where r²SCAN left them after a search in PBEsol, and corrected for its size", "program": "VASP 6.6.1, with our DFT code for the band gap and the permittivities, and pydefect 0.10.1 for the correction", "known_error": "Seven anion vacancies' levels were 0.5 eV from measured ones on average."}, "notes": ["The remaining notes are on the crystal's structure and ground state.", "The gap in r²SCAN is typically 20 to 30% too narrow, by our tests."], "caution": "Some of these results are doubtful; see the notes after them.", "values": {"host_band_gap_eV": 1.89, "stable_charges": [3, 1, -1, -3], "further_charges_may_be_stable": true, "transition_levels": [{"charges": "+3/+1", "above_valence_band_eV": 0.15, "below_conduction_band_eV": 1.75}, {"charges": "+1/-1", "above_valence_band_eV": 1.03, "below_conduction_band_eV": 0.87}, {"charges": "-1/-3", "above_valence_band_eV": 1.82, "below_conduction_band_eV": 0.07}]}, "structure": {"cell": {"a": 3.929, "c": 5.559}, "sites": [["Ga", "2g", 0, 0.5, 0.2585], ["As", "1a", 0, 0, 0], ["P", "1c", 0.5, 0.5, 0.5]], "relaxed_in": "r²SCAN", "starting_structure": "an ordered model of a disordered alloy, made by putting other elements into a structure from the Materials Project or the Crystallography Open Database and relaxing it with the learned potential PET-OMat"}, "ground_state": {"method": "r²SCAN", "program": "our DFT code", "energy_above_hull_meV_per_atom": 8, "magnetic_order": "none"}, "notes_on_the_results": {"notes": ["Charges from +3 to −3 were calculated, in a supercell of 48 atoms whose images lie 10.4 Å apart. There, at one mean-value k-point, away from Γ, VASP relaxed 19 defect structures with PBEsol, and then, with r²SCAN, the best at each charge that the defect held. A relaxation stops, often at its first step in the second functional, once it is predicted to gain under 4 meV more in the first or 8 meV in the second, and that gain is counted. One that runs out of steps may have up to 50 meV left. The size correction (after Kumagai and Oba) uses a static permittivity of 12.3.", "VASP then ran HSE06 on seven of the defect's structures and on the perfect cell, with the atoms held. Those are the states that were stable in r²SCAN or might become so, and the hybrid hasn't tested any other charge. The valence-band top is the perfect cell's highest level, moved by r²SCAN's step from its k-point to the true top, and the gap of 1.9 eV is HSE06's by our DFT code.", "As the Fermi level rises through the gap, the defect's charge goes from +3 to +1, then −1, then −3. (+3/+1) lies 0.15 eV above the valence-band top and 1.75 eV below the conduction-band bottom. It takes more than one electron at once (negative U), and there the charge +2 lies 0.12 eV higher. (+1/−1) lies 1.03 eV above the valence-band top and 0.87 eV below the conduction-band bottom. It takes more than one electron at once, but there the charge 0 lies 0.07 eV higher, so near that a negative U isn't shown. (−1/−3) lies 1.82 eV above the valence-band top and 0.07 eV below the conduction-band bottom. It takes more than one electron at once, but there the charge −2 lies 0.00 eV higher, so near that a negative U isn't shown.", "Counting from the valence-band top, the study from r²SCAN's energies, in the same gap, has (+3/+1) at 0.03 eV; (+1/−1) at 0.91 eV; (−1/−2) at 1.66 eV; (−2/−3) at 1.71 eV.", "At a charge of +3, its 4 nearest Ga (at first 2.38 Å away) move about 0.55 Å outwards. At a charge of +1, its 4 nearest Ga (at first 2.38 Å away) move by up to 0.5 Å outwards and 0.4 Å inwards. At a charge of −1, its 4 nearest Ga (at first 2.38 Å away) move about 0.35 Å inwards. At a charge of −3, its 4 nearest Ga (at first 2.38 Å away) move by 0.4 to 0.8 Å inwards.", "That near the valence-band top, and at so high a charge, (+3/+1) may not lie in the gap at all, given the error of the correction for the cell's size. That near the conduction-band bottom, and at so high a charge, (−1/−3) may not lie in the gap at all, given the error of the correction for the cell's size. Not every starting structure settled in the search for a distortion that traps a hole at a charge of −1, so a lower state at a charge of 0 may have been missed.", "Another form of this crystal is 4 meV per atom lower, so this one may be unstable to a distortion that this supercell can't hold."]}, "run_times": {"this_property": ["Our DFT code, r²SCAN single point (4 atoms, 96 k-points): 5 s on 4 vCPUs (AMD EPYC).", "Our DFT code, HSE06 single point with band energies (4 atoms, 108 k-points, bands at 1 k-point): 13 s on 16 vCPUs (AMD EPYC).", "Our DFT code, r²SCAN single point with band energies (4 atoms, 216 k-points, bands at 4 k-points): 7 s on 4 vCPUs (AMD EPYC).", "Our DFT code, r²SCAN DFPT Γ-point phonons, permittivity and Born charges with their ground state (4 atoms, 245 k-points, 1,183-point k-mesh for the density and further k-points of its own for the field's response): 41 s on 4 vCPUs (AMD EPYC).", "pydefect, finite-size charge corrections, 28 runs: 2 s each on 4 vCPUs, summing to 56 s.", "Its runs, timed or not, include those on the perfect crystal, and the semilocal search for the defect's structures."]}}